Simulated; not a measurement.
{"film": "hydrogenated amorphous silicon nitride (SiN:H) with 20% H", "gas": "H₂O", "method": "Plane-wave PAW DFT in VASP 6.6.1, at Γ, in fixed periodic cells with one neutral molecule or atom of the gas. The learned potential PET-MAD-S 1.6, with D3, proposed the sites and paths, and chose the optimiser's steps. Any structure here was then relaxed on r²SCAN+rVV10's own forces, with a cutoff of 400 eV and VASP's standard PAW datasets for most non-metals. Those settings also gave the vibrations, and leave multiple bonds such as N₂'s about 1% too long. Energies are single points at those structures, with more accurate datasets and a cutoff of 600 eV, in r²SCAN+rVV10, rev-vdW-DF2, PBE0-D3(BJ) and r²SCAN. The last lacks long-range dispersion, and any of them may prefer another site or path than the first's. Spin is assumed to be absent. Energies have no zero-point or thermal term, unless they say so.", "cells": "The film is modelled by 5 periodic cells, with no surface, which were chosen from 12 for a low energy and a wide gap. Each was built from chosen groups, with no dangling bond, by Wooten, Winer and Weaire's bond switching on our own rough springs, at a chosen 2.5 g/cm³, so its chemistry is assumed, and a deposited film has more defects. The learned potential PET-MAD-S 1.6 then relaxed each, with or without a brief anneal, and kept whichever of 40 or more local disturbances lowered it, and r²SCAN+rVV10 relaxed it to zero stress. Relaxing them left one twofold N, in the fourth. This case tried 5 of them, with their atoms relaxed again in VASP.", "check_against_measurements": "This case has no verdict of its own. r²SCAN+rVV10's medians, with zero-point energy, were compared with measurements by marks that were set beforehand. For He, Ne, H₂, O₂, Ar and N₂ in plain, melt-quenched amorphous SiO₂ they're 0.07 eV from silica glass's heats of solution on average, and five bind too strongly. That passes the mark of 0.1 eV, but is 64% of their mean size, so it shows little more than that they're small. SiO₂ of ordinary density that was built by bond switching does the same.", "known_errors": "These are in r²SCAN+rVV10, with percentages of the values' mean size. A case's cells scatter by 0.12 eV (33%) on average, as a standard deviation, so a median of five is itself rough. In cells of 22 films, nearly all of light elements, eight k-points, relaxing at the final settings, or single points in a second code (our DFT code) each moved the value by at most 0.006 eV (under 2%) on average, as did eight copies of the cell with one molecule, in the learned potential. A harder search from another seed found a site more than 0.05 eV lower in 1 of 30 cells, by 0.38 eV (57% of that one).", "film_alone": {"atoms_in_a_cell": {"Si": 44, "N": 62, "H": 26}, "density_g_per_cm3": 2.52, "median_gap_at_Γ_eV": {"r²SCAN+rVV10": 4.0, "rev-vdW-DF2": 3.49, "PBE0-D3(BJ)": 5.73, "r²SCAN": 4.16}}, "definitions": "A cell's energy of solution is that of moving one molecule or atom from the vacuum to the lowest site found in that cell, and is negative where it binds. The gas has to stay whole, with no new covalent bond, though it may bind to a metal's ion, and H₂O, NH₃, HF and H₂ to any cation. The potential relaxed it from dozens of starts in each cell, and r²SCAN+rVV10 from the lowest few of those. A real film also has rare sites that cells so small lack, which could hold the first of a gas more tightly. The gas's vibrations are harmonic, with the film held. One whose force constant is negative or under 0.05 eV/Å² is listed as soft, and is raised to that wherever it's used. The film's strain energy is that of its atoms as they stand, with the gas taken away, minus the relaxed film's. Two of the film's atoms count as bonded up to 0.33 Å beyond their covalent radii's sum, but not a metal to a metal, Si or Ge, nor two cations that only share an edge. A bond is listed as broken or made only if their distance also changes by more than 0.5 Å.", "cells_with_a_value": 5, "doubts": ["Some of these results are doubtful; see the notes after them."], "free_gas_in_r²SCAN+rVV10": {"bonds_Å": [0.964, 0.965], "wavenumbers_per_cm": [1610, 3790, 3910]}, "median_energy_of_solution_eV": {"r²SCAN+rVV10": -0.71, "rev-vdW-DF2": -0.65, "PBE0-D3(BJ)": -0.66, "r²SCAN": -0.5}, "methods_with_dispersion_agree": {"on_the_sign": true, "spread_eV": 0.06, "as_a_percent_of_r²SCAN+rVV10's": 8}, "r²SCAN+rVV10's_median_with_the_gas's_zero-point_energy_eV": -0.63, "by_cell": {"cell 1": {"energy_above_the_free_gas_eV": {"r²SCAN+rVV10": -0.82, "rev-vdW-DF2": -0.73, "PBE0-D3(BJ)": -0.77, "r²SCAN": -0.58}, "r²SCAN+rVV10": {"zero-point_energy_above_the_free_gas's_eV": 0.11, "gas's_wavenumbers_per_cm": [130, 190, 260, 530, 660, 700, 1600, 3410, 3590], "gas's_bonds_Å": [0.977, 0.983], "nearest_contacts_Å": "H···N 1.86, O···H 1.95, H···N 2.02, H···H 2.20, O···H 2.22, H···H 2.55", "gas's_Bader_charge": -0.05, "from_its_centre_to_the_untouched_film's_nearest_atom_Å": 2.05, "film's_largest_move_Å": "H 0.30", "film's_strain_energy_eV": 0.1, "film's_bonds_changed": "none", "gas's_atoms_from_its_centre_Å": "O 0.04 0.05 0.00; H -0.83 -0.04 -0.43; H 0.26 -0.83 0.36", "film's_atoms_within_4_Å_of_that_centre": "H 0.71 0.55 -1.75; H -0.55 2.08 0.69; H 1.73 0.44 2.01; N 0.36 -2.59 0.95; N -2.05 1.18 -1.48; N 0.68 1.17 -2.59; H -2.28 -1.56 1.14; H -0.56 -2.59 1.41; H 2.53 1.48 -0.85; N -1.37 2.69 0.75; Si -0.83 1.97 -2.47; N 3.17 -0.93 0.28; H -3.00 0.47 1.47; Si -2.69 2.09 -0.14; N -0.98 -2.93 -1.57; Si 0.42 -3.39 -0.59; Si 2.83 -0.52 1.94; H 2.63 2.12 0.88; Si 3.42 0.32 -0.91; N 1.85 -2.74 -1.40; N -3.58 0.98 0.81; N 2.95 -0.39 -2.45"}}, "cell 2": {"energy_above_the_free_gas_eV": {"r²SCAN+rVV10": -0.69, "rev-vdW-DF2": -0.55, "PBE0-D3(BJ)": -0.65, "r²SCAN": -0.47}, "r²SCAN+rVV10": {"zero-point_energy_above_the_free_gas's_eV": 0.1, "gas's_wavenumbers_per_cm": [150, 210, 270, 460, 630, 850, 1610, 3140, 3670], "gas's_bonds_Å": [0.972, 0.997], "nearest_contacts_Å": "H···H 1.69, H···N 1.79, H···H 2.01, O···H 2.02, H···H 2.03, O···H 2.09", "gas's_Bader_charge": -0.07, "from_its_centre_to_the_untouched_film's_nearest_atom_Å": 2.06, "film's_largest_move_Å": "H 0.66", "film's_strain_energy_eV": 0.13, "film's_bonds_changed": "none", "gas's_atoms_from_its_centre_Å": "O 0.06 0.04 0.01; H -0.19 -0.77 0.49; H -0.68 0.20 -0.64", "film's_atoms_within_4_Å_of_that_centre": "H 1.26 -0.02 -1.61; H -0.26 2.09 -0.03; H 1.91 -0.19 0.95; H 0.29 -1.96 1.59; H -1.42 0.32 2.18; H -1.79 -2.00 0.39; N -2.01 0.90 -1.62; N 1.26 -0.34 -2.59; N -0.46 2.85 -0.69; N 2.36 -0.48 1.83; N -1.99 -0.48 2.45; Si 1.24 -1.49 2.63; H -2.31 0.30 -2.38; H 0.83 -3.15 -0.73; Si -2.84 -1.32 1.19; H 2.31 2.43 -0.57; Si -1.32 2.40 -2.09; N -2.78 1.83 0.98; Si -3.29 1.12 -0.46; Si 0.92 -2.07 -2.81; H 0.77 2.35 2.70; H -0.57 -2.18 -2.96; N -3.80 -0.48 -0.10; H -3.16 1.35 1.80; Si 0.88 0.95 -3.70; N 1.32 -3.34 -1.61; N 0.33 -0.65 3.87"}}, "cell 3": {"energy_above_the_free_gas_eV": {"r²SCAN+rVV10": -0.43, "rev-vdW-DF2": -0.32, "PBE0-D3(BJ)": -0.39, "r²SCAN": -0.21}, "r²SCAN+rVV10": {"zero-point_energy_above_the_free_gas's_eV": 0.1, "gas's_wavenumbers_per_cm": [130, 190, 230, 340, 510, 750, 1610, 3380, 3780], "gas's_bonds_Å": [0.968, 0.986], "nearest_contacts_Å": "H···N 1.88, O···H 2.07, H···H 2.07, H···H 2.08, H···H 2.08, H···H 2.12", "gas's_Bader_charge": -0.03, "from_its_centre_to_the_untouched_film's_nearest_atom_Å": 2.12, "film's_largest_move_Å": "H 0.28", "film's_strain_energy_eV": 0.16, "film's_bonds_changed": "none", "gas's_atoms_from_its_centre_Å": "O -0.04 0.03 -0.04; H -0.17 -0.86 0.32; H 0.83 0.33 0.31", "film's_atoms_within_4_Å_of_that_centre": "H -1.47 1.43 -0.59; H 0.55 0.80 -1.95; H -0.18 0.75 2.08; H -1.77 -0.21 1.47; H 0.82 -2.10 -1.07; N 0.92 1.75 -1.97; N 2.41 0.61 1.29; H 2.73 -0.27 0.88; N -1.78 2.06 -1.33; N 0.38 1.09 2.86; H -2.64 -0.25 -1.65; Si -2.65 -1.37 1.51; N -0.18 -2.33 2.56; H 0.45 3.15 1.47; Si -0.40 2.93 -1.99; Si 1.94 0.45 2.95; N -2.01 -2.85 0.80; H 0.80 -2.17 2.80; N -3.07 -1.13 -1.91; Si 1.47 -3.42 -0.93; Si 2.71 1.84 -2.13; Si -0.58 -3.63 1.48; H -0.84 -2.08 -3.29"}}, "cell 4": {"energy_above_the_free_gas_eV": {"r²SCAN+rVV10": -0.9, "rev-vdW-DF2": -0.86, "PBE0-D3(BJ)": -0.86, "r²SCAN": -0.69}, "r²SCAN+rVV10": {"zero-point_energy_above_the_free_gas's_eV": 0.09, "gas's_wavenumbers_per_cm": [90, 140, 190, 350, 500, 680, 1640, 3360, 3760], "gas's_bonds_Å": [0.97, 0.987], "nearest_contacts_Å": "H···N 1.90, O···H 2.04, O···H 2.15, H···H 2.26, H···N 2.56, H···H 2.58", "gas's_Bader_charge": -0.04, "from_its_centre_to_the_untouched_film's_nearest_atom_Å": 2.13, "film's_largest_move_Å": "H 0.14", "film's_strain_energy_eV": 0.06, "film's_bonds_changed": "none", "gas's_atoms_from_its_centre_Å": "O 0.07 0.01 -0.01; H -0.40 -0.39 0.74; H -0.66 0.25 -0.62", "film's_atoms_within_4_Å_of_that_centre": "H 1.38 1.22 0.99; H 1.66 1.02 -1.04; H 0.21 0.88 2.51; N -2.05 0.48 -1.90; N 1.96 2.02 1.26; N 2.08 1.88 -1.39; N -2.64 -0.72 1.92; H -2.01 -0.79 2.71; N -0.36 2.91 -2.08; H -1.57 -2.03 -2.53; Si -1.70 -0.69 -3.12; Si 2.18 3.03 -0.08; N -3.52 1.37 0.09; Si -3.62 0.15 -1.09; Si -1.88 2.17 -2.51; Si -3.40 0.86 1.72; Si 0.50 2.04 3.38; Si -3.15 -2.19 1.12; Si 1.29 2.66 -2.69"}}, "cell 5": {"energy_above_the_free_gas_eV": {"r²SCAN+rVV10": -0.71, "rev-vdW-DF2": -0.65, "PBE0-D3(BJ)": -0.66, "r²SCAN": -0.5}, "r²SCAN+rVV10": {"zero-point_energy_above_the_free_gas's_eV": 0.08, "gas's_wavenumbers_per_cm": [80, 150, 180, 320, 410, 600, 1610, 3530, 3790], "gas's_bonds_Å": [0.969, 0.979], "nearest_contacts_Å": "O···H 1.95, H···N 2.03, O···H 2.37, H···H 2.43, H···Si 2.73, O···N 2.91", "gas's_Bader_charge": -0.02, "from_its_centre_to_the_untouched_film's_nearest_atom_Å": 2.04, "film's_largest_move_Å": "H 0.28", "film's_strain_energy_eV": 0.08, "film's_bonds_changed": "none", "gas's_atoms_from_its_centre_Å": "O 0.04 0.04 0.04; H -0.33 0.25 -0.84; H -0.36 -0.81 0.28", "film's_atoms_within_4_Å_of_that_centre": "H 1.93 0.37 -0.32; H -0.15 0.65 2.32; H -1.73 -1.89 -1.42; N -1.27 0.45 -2.63; N 2.77 0.96 -0.39; N 0.45 1.05 3.05; N -1.81 -0.34 2.78; H -2.31 2.31 0.84; H 2.86 0.12 1.82; Si -2.37 -0.87 -2.28; H -3.18 0.96 1.02; Si 2.41 2.62 -0.43; H -0.03 -1.69 -3.25; N 1.46 0.37 -3.41; Si -0.05 -0.28 -3.73; N 1.47 2.89 -1.89; N 1.58 3.28 0.98; Si -3.29 -0.14 1.99; Si -1.73 2.16 -2.69; H 2.82 -0.85 -2.55; H -1.75 0.42 3.47; Si 1.04 2.70 2.65; N -1.99 3.27 0.87; N -1.00 3.39 -1.83"}}}, "notes_on_the_results": {"doubts": ["The gas broke up or bonded to the film in 169 of the learned potential's 1046 relaxations to a site. Those runs are left out. Many starts force it into tight places, so that share isn't a likelihood. Such a reaction could hold it more tightly, or carry it through in another form."]}, "run_times": ["r²SCAN+rVV10 relaxation and vibrations of the free gas, in VASP (3 atoms): 507 s on 16 vCPUs (Intel Xeon).", "single points in r²SCAN+rVV10, then rev-vdW-DF2, then r²SCAN, then PBE0-D3(BJ), in VASP, 15 runs (3 to 135 atoms): 158 to 2,034 s each on 16 vCPUs (AMD EPYC, Intel Xeon).", "r²SCAN+rVV10 relaxation of the film alone, in VASP, 6 runs (132 atoms): 137 to 604 s each on 16 vCPUs (AMD EPYC, Intel Xeon).", "the search for sites and paths with the learned potential PET-MAD-S 1.6, 5 runs (135 atoms): 3,458 to 5,391 s each on 16 vCPUs (AMD EPYC).", "r²SCAN+rVV10 relaxation of the gas at a site, in VASP, 19 runs (135 atoms): 116 to 594 s each on 16 vCPUs (AMD EPYC, Intel Xeon).", "r²SCAN+rVV10 search for the saddle at a top, in VASP, 17 runs (135 atoms): 304 to 1,831 s each on 16 vCPUs (AMD EPYC, Intel Xeon).", "r²SCAN+rVV10 relaxations from both sides of the highest top, in VASP, 4 runs (135 atoms): 1,502 to 1,864 s each on 16 vCPUs (AMD EPYC, Intel Xeon).", "single points in r²SCAN+rVV10, in VASP, 9 runs (132 atoms): 190 to 340 s each on 16 vCPUs (AMD EPYC).", "r²SCAN+rVV10 vibrations of the gas in the held film, in VASP, 9 runs (135 atoms): 686 to 1,073 s each on 16 vCPUs (AMD EPYC)."]}